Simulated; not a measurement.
{"formula": "Ba2DyCu4O8", "space_group": "Cmmm", "property": "altermagnetism and spin splitting", "method": {"name": "r²SCAN", "program": "our DFT code", "known_error": "Its classing of a given order agreed with a second analysis for all 137 antiferromagnets in our tests, so it is as sure as the calculated order and structure."}, "notes": ["These values belong to the calculated collinear order, which may well not be the real one, and another order would have others.", "In the calculated order, spins are parallel out to 3.29 Å, and opposed in all of the Cu2–Cu2 pairs at 3.85 Å and in all at 5.07 Å. An element's sites are numbered as they come in the structure. The real crystal's pattern can be another.", "The class leaves out the moments of the 4f electrons that are held in the core, and so holds only while those have no order of their own.", "The remaining notes are on the crystal's structure and ground state.", "Dy is calculated as trivalent, with its 4f electrons held in the core, so their moment and levels are left out. Its PAW file is pslibrary's, regenerated with an added f projector that was set by agreement with VASP.", "Without a U, r²SCAN can turn an insulating oxide or halide with moments into a metal.", "r²SCAN can give a metal moments that are too large, or that the real one lacks, and can choose the wrong order."], "structure": {"cell": {"a": 3.852, "b": 27.091, "c": 3.855}, "sites": [["Ba", "4i", 0, 0.1351, 0], ["Dy", "2a", 0, 0, 0], ["Cu", "4j", 0, 0.2872, 0.5], ["Cu", "4j", 0, 0.4392, 0.5], ["O", "4i", 0, 0.4474, 0], ["O", "4j", 0, 0.0523, 0.5], ["O", "4j", 0, 0.2182, 0.5], ["O", "4j", 0, 0.3544, 0.5]], "relaxed_in": "r²SCAN", "starting_structure": "a calculated one from the Materials Project"}, "values": {"is_altermagnet_without_4f_moments": false, "largest_spin_moment_within_a_sphere_without_4f_moments_μB": 0.47}, "ground_state": {"method": "r²SCAN", "program": "our DFT code", "energy_above_hull_meV_per_atom": 0, "magnetic_order_without_4f_moments": "antiferromagnetic"}, "notes_on_the_results": {"notes": ["It isn't an altermagnet, since a translation takes one spin's atoms to the other's, which makes the two spins' bands the same at every k-point. None of the orders that were searched is one."]}}